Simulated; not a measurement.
{"material": "In(101) on MgSiN₂(100) (β-NaFeO₂ structure)", "family": "metal films on covalent crystals", "design": {"metal": "In(101)", "substrate": "MgSiN2(100)"}, "interface": "In(101) on MgSiN₂(100) (β-NaFeO₂ structure)", "metal_structure": "body-centred tetragonal", "model": "A clean film on a clean face, at 0 K. It is strained to a common cell with at least six of its atoms to a layer, and never to a smaller one or a multiple of that, even where the two lattices match, so it usually meets the face at many different sites. The work of adhesion is the work to part them, or twice the metal's surface energy if that is less. The contact angle follows from it by the Young–Dupré equation.", "method": "r²SCAN+rVV10 with PAW at 450 eV, in the DFT code. The learned potential PET-MAD searched for the face's reconstruction and the film's placing, and DFT relaxed the lowest that it found, with the ceramic's lower half held and the film's outer layers rigid. There is no dipole correction. Each material's crystal and surface energy, and an insulator's band edges, were calculated once beforehand, and aren't among this design's timed runs.", "check_against_measurements": {"summary": "This method failed its check. The work of adhesion was compared with published wetting, mostly read at second hand. Nearly all is of liquid drops, whose works were divided by 0.78, the median ratio of the liquids' measured tensions to the calculated surface energies. On 27 pairs, changes were 0.65 J/m² off, where 0.45 was allowed and predicting none gives 0.61, and the values were 0.7 J/m² too high on average, perhaps because the measured faces were oxidised. Changes of metal on one crystal were 0.44 off, against 0.70, and changes of crystal 0.92, against 0.36. The angle was not scored, and the height and the barrier are unchecked. Only six of the listed crystals were compared, and no film of Sb, Bi or a compound.", "properties": {}}, "caution": "Some of these results are doubtful; see the notes after them.", "work_of_adhesion_J_per_m2": 1.03, "work_to_part_J_per_m2": 1.19, "work_to_part_before_sides_relax_J_per_m2": 1.97, "work_to_part_by_PET_MAD_J_per_m2": 0.89, "given_back_as_sides_relax_J_per_m2": {"film": 0.25, "ceramic": 0.53}, "contact_angle_degrees": 0, "metal_surface_energy_J_per_m2": 0.52, "ceramic_surface_energy_mean_of_both_faces_J_per_m2": 2.28, "first_layer_above_highest_ceramic_atom_angstrom": 2.37, "first_layer_to_nearest_ceramic_atom": {"In–N": {"least_angstrom": 2.2, "mean_angstrom": 2.86, "film_atoms": 10, "film_atoms_near_the_least": 5, "near_means_within_angstrom": 0.35}, "In–Mg": {"least_angstrom": 3.19, "mean_angstrom": 3.33, "film_atoms": 10, "film_atoms_near_the_least": 8, "near_means_within_angstrom": 0.35}, "In–Si": {"least_angstrom": 2.73, "mean_angstrom": 3.25, "film_atoms": 10, "film_atoms_near_the_least": 4, "near_means_within_angstrom": 0.35}}, "in_the_top_angstrom_of_a_cell_of_the_bare_face": "3 N, 2 Mg and 2 Si", "area_angstrom2": 96.2, "film_principal_strains": [0.0635, -0.0473], "angle_as_laid_between_film_shortest_in_plane_bond_and_face_shortest_repeat_degrees": 90.0, "k_mesh": [4, 2, 1], "electron_barrier_with_HSE06_edges_eV": 3.03, "ceramic_HSE06_gap_on_its_mesh_eV": 5.58, "barrier_range_over_the_middle_atoms_eV": 0.57, "barrier_definition": "The bulk's HSE06 conduction edge, lined up on the electrostatic potential at the slab's middle atoms, less the slab's r²SCAN+rVV10 Fermi level. The range is the span of those atoms' line-ups. That span is between single sites of a thin, relaxed slab, and isn't the mean's error. In 173 test designs the innermost atoms alone moved the mean by at most about 0.25 eV.", "bulk_HSE06_and_r2SCAN_edges_seconds_on_16_CPUs": 57, "crystals": ["MgSiN₂ is indexed in Pna21, with a = 5.263 Å, b = 6.444 Å, c = 4.979 Å, as DFT relaxed it. It started from the Materials Project's entry mp-3677, which PET-MAD relaxed first."], "structure_relaxed_by_PET_MAD": {"cell_angstrom": [[-6.444, 0.0, 0.0], [0.0, -14.936, 0.0], [0.0, 0.0, 30.741]], "elements": ["N", "N", "N", "Mg", "Mg", "Mg", "Si", "Si", "Si", "N", "N", "N", "N", "N", "N", "Si", "Si", "Si", "Mg", "Mg", "Mg", "N", "N", "N", "N", "N", "N", "Mg", "Mg", "Mg", "Si", "Si", "Si", "N", "N", "N", "N", "N", "N", "Si", "Si", "Si", "Mg", "Mg", "Mg", "N", "N", "N", "N", "N", "N", "Mg", "Mg", "Mg", "Si", "Si", "Si", "N", "N", "N", "N", "N", "N", "Si", "Si", "Si", "Mg", "Mg", "Mg", "N", "N", "N", "N", "N", "N", "Mg", "Mg", "Mg", "Si", "Si", "Si", "N", "N", "N", "N", "N", "N", "Si", "Si", "Si", "Mg", "Mg", "Mg", "N", "N", "N", "In", "In", "In", "In", "In", "In", "In", "In", "In", "In", "In", "In", "In", "In", "In", "In", "In", "In", "In", "In", "In", "In", "In", "In", "In", "In", "In", "In", "In", "In", "In", "In", "In", "In", "In", "In", "In", "In", "In", "In"], "positions_angstrom": [[-5.499, -5.445, 5.5], [-5.499, -0.466, 5.5], [-5.499, -10.423, 5.5], [-5.625, -7.455, 5.537], [-5.625, -2.476, 5.537], [-5.625, -12.433, 5.537], [-2.481, -7.356, 6.056], [-2.481, -2.378, 6.056], [-2.481, -12.335, 6.056], [-2.608, -5.739, 5.852], [-2.608, -0.76, 5.852], [-2.608, -10.718, 5.852], [-3.867, -8.244, 6.28], [-3.867, -3.265, 6.28], [-3.867, -13.222, 6.28], [-4.124, -10.002, 6.349], [-4.124, -5.024, 6.349], [-4.124, -0.045, 6.349], [-0.771, -5.037, 6.391], [-0.771, -0.059, 6.391], [-0.771, -10.016, 6.391], [-0.985, -7.933, 6.592], [-0.985, -2.954, 6.592], [-0.985, -12.912, 6.592], [-4.21, -5.403, 8.116], [-4.21, -0.424, 8.116], [-4.21, -10.381, 8.116], [-4.063, -7.519, 8.281], [-4.063, -2.541, 8.281], [-4.063, -12.498, 8.281], [-0.795, -7.452, 8.318], [-0.795, -2.474, 8.318], [-0.795, -12.431, 8.318], [-0.62, -5.734, 8.411], [-0.62, -0.756, 8.411], [-0.62, -10.713, 8.411], [-5.841, -8.23, 8.925], [-5.841, -3.252, 8.925], [-5.841, -13.209, 8.925], [-5.635, -9.957, 9.025], [-5.635, -4.978, 9.025], [-5.635, -14.935, 9.025], [-2.43, -5.038, 9.099], [-2.43, -0.06, 9.099], [-2.43, -10.017, 9.099], [-2.22, -7.914, 9.228], [-2.22, -2.935, 9.228], [-2.22, -12.893, 9.228], [-5.459, -5.415, 10.725], [-5.46, -0.433, 10.735], [-5.46, -10.405, 10.73], [-5.675, -7.523, 10.856], [-5.661, -2.539, 10.866], [-5.67, -12.51, 10.862], [-2.417, -7.472, 10.921], [-2.415, -2.48, 10.932], [-2.414, -12.447, 10.942], [-2.612, -5.744, 11.035], [-2.61, -0.754, 11.046], [-2.609, -10.722, 11.052], [-3.853, -8.229, 11.523], [-3.842, -3.246, 11.552], [-3.851, -13.2, 11.56], [-4.04, -9.953, 11.643], [-4.035, -4.973, 11.633], [-4.037, -14.928, 11.652], [-0.815, -5.02, 11.705], [-0.807, -0.075, 11.771], [-0.802, -10.038, 11.76], [-1.004, -7.924, 11.864], [-0.997, -2.908, 11.884], [-0.994, -12.874, 11.914], [-4.24, -5.45, 13.327], [-4.234, -0.455, 13.352], [-4.24, -10.375, 13.354], [-4.055, -7.546, 13.463], [-4.037, -2.566, 13.526], [-4.073, -12.488, 13.511], [-0.871, -7.476, 13.564], [-0.859, -2.536, 13.616], [-0.882, -12.453, 13.639], [-0.661, -5.744, 13.648], [-0.646, -0.79, 13.763], [-0.633, -10.711, 13.772], [-5.869, -8.182, 14.222], [-5.848, -3.292, 14.204], [-5.883, -13.228, 14.294], [-5.645, -9.886, 14.265], [-5.671, -4.994, 14.177], [-5.642, -14.949, 14.268], [-2.467, -5.1, 14.357], [-2.457, -14.976, 14.449], [-2.458, -9.952, 14.442], [-2.304, -7.86, 14.423], [-2.282, -3.036, 14.454], [-2.326, -12.9, 14.456], [-7.551, -10.179, 17.341], [-11.025, -10.05, 16.853], [-9.122, -12.582, 16.602], [-12.254, -12.847, 16.647], [-7.811, -15.087, 17.513], [-8.78, -17.772, 16.632], [-4.694, -15.678, 16.824], [-12.153, -18.533, 16.701], [-8.939, -22.511, 16.607], [-5.493, -21.77, 16.431], [-10.916, -10.017, 19.813], [-7.706, -9.73, 20.156], [-5.809, -12.996, 19.936], [-9.013, -12.93, 19.813], [-7.248, -16.259, 20.064], [-5.656, -19.034, 19.818], [-10.544, -15.925, 19.778], [-8.924, -18.972, 19.433], [-7.168, -21.749, 19.016], [-10.34, -21.819, 19.758], [-11.196, -8.048, 22.541], [-7.974, -8.048, 22.541], [-6.04, -11.035, 22.541], [-9.262, -11.035, 22.541], [-7.329, -14.022, 22.541], [-5.396, -17.01, 22.541], [-10.551, -14.022, 22.541], [-8.618, -17.01, 22.541], [-6.685, -19.997, 22.541], [-9.907, -19.997, 22.541], [-6.234, -9.237, 25.24], [-9.456, -9.237, 25.24], [-7.523, -12.224, 25.24], [-10.745, -12.224, 25.24], [-8.812, -15.212, 25.24], [-6.879, -18.199, 25.24], [-5.59, -15.212, 25.24], [-10.101, -18.199, 25.24], [-8.168, -21.186, 25.24], [-4.946, -21.186, 25.24]]}, "structure_relaxed_by_DFT": {"cell_angstrom": [[-6.444, 0.0, 0.0], [0.0, -14.936, 0.0], [0.0, 0.0, 30.741]], "elements": ["N", "N", "N", "Mg", "Mg", "Mg", "Si", "Si", "Si", "N", "N", "N", "N", "N", "N", "Si", "Si", "Si", "Mg", "Mg", "Mg", "N", "N", "N", "N", "N", "N", "Mg", "Mg", "Mg", "Si", "Si", "Si", "N", "N", "N", "N", "N", "N", "Si", "Si", "Si", "Mg", "Mg", "Mg", "N", "N", "N", "N", "N", "N", "Mg", "Mg", "Mg", "Si", "Si", "Si", "N", "N", "N", "N", "N", "N", "Si", "Si", "Si", "Mg", "Mg", "Mg", "N", "N", "N", "N", "N", "N", "Mg", "Mg", "Mg", "Si", "Si", "Si", "N", "N", "N", "N", "N", "N", "Si", "Si", "Si", "Mg", "Mg", "Mg", "N", "N", "N", "In", "In", "In", "In", "In", "In", "In", "In", "In", "In", "In", "In", "In", "In", "In", "In", "In", "In", "In", "In", "In", "In", "In", "In", "In", "In", "In", "In", "In", "In", "In", "In", "In", "In", "In", "In", "In", "In", "In", "In"], "positions_angstrom": [[-5.499, -5.445, 5.5], [-5.499, -0.466, 5.5], [-5.499, -10.423, 5.5], [-5.625, -7.455, 5.537], [-5.625, -2.476, 5.537], [-5.625, -12.433, 5.537], [-2.481, -7.356, 6.056], [-2.481, -2.378, 6.056], [-2.481, -12.335, 6.056], [-2.608, -5.739, 5.852], [-2.608, -0.76, 5.852], [-2.608, -10.718, 5.852], [-3.867, -8.244, 6.28], [-3.867, -3.265, 6.28], [-3.867, -13.222, 6.28], [-4.124, -10.002, 6.349], [-4.124, -5.024, 6.349], [-4.124, -0.045, 6.349], [-0.771, -5.037, 6.391], [-0.771, -0.059, 6.391], [-0.771, -10.016, 6.391], [-0.985, -7.933, 6.592], [-0.985, -2.954, 6.592], [-0.985, -12.912, 6.592], [-4.21, -5.403, 8.116], [-4.21, -0.424, 8.116], [-4.21, -10.381, 8.116], [-4.063, -7.519, 8.281], [-4.063, -2.541, 8.281], [-4.063, -12.498, 8.281], [-0.795, -7.452, 8.318], [-0.795, -2.474, 8.318], [-0.795, -12.431, 8.318], [-0.62, -5.734, 8.411], [-0.62, -0.756, 8.411], [-0.62, -10.713, 8.411], [-5.841, -8.23, 8.925], [-5.841, -3.252, 8.925], [-5.841, -13.209, 8.925], [-5.635, -9.957, 9.025], [-5.635, -4.978, 9.025], [-5.635, -14.935, 9.025], [-2.43, -5.038, 9.099], [-2.43, -0.06, 9.099], [-2.43, -10.017, 9.099], [-2.22, -7.914, 9.228], [-2.22, -2.935, 9.228], [-2.22, -12.893, 9.228], [-5.458, -5.421, 10.72], [-5.459, -0.439, 10.729], [-5.458, -10.412, 10.722], [-5.672, -7.526, 10.853], [-5.658, -2.536, 10.862], [-5.668, -12.51, 10.859], [-2.417, -7.474, 10.918], [-2.411, -2.482, 10.935], [-2.412, -12.449, 10.942], [-2.613, -5.743, 11.032], [-2.606, -0.754, 11.044], [-2.605, -10.722, 11.044], [-3.854, -8.232, 11.514], [-3.843, -3.247, 11.55], [-3.851, -13.204, 11.553], [-4.038, -9.959, 11.637], [-4.037, -4.976, 11.635], [-4.036, -14.933, 11.65], [-0.814, -5.017, 11.707], [-0.802, -0.075, 11.783], [-0.798, -10.041, 11.766], [-1.003, -7.934, 11.842], [-0.988, -2.915, 11.879], [-0.991, -12.882, 11.903], [-4.248, -5.459, 13.318], [-4.241, -0.468, 13.338], [-4.245, -10.395, 13.333], [-4.06, -7.547, 13.456], [-4.054, -2.575, 13.531], [-4.09, -12.498, 13.509], [-0.871, -7.488, 13.543], [-0.864, -2.546, 13.617], [-0.881, -12.461, 13.632], [-0.669, -5.755, 13.631], [-0.643, -0.806, 13.761], [-0.631, -10.721, 13.765], [-5.867, -8.19, 14.191], [-5.859, -3.318, 14.232], [-5.891, -13.242, 14.297], [-5.632, -9.898, 14.278], [-5.674, -5.028, 14.2], [-5.634, -14.969, 14.295], [-2.471, -5.113, 14.354], [-2.462, -14.99, 14.432], [-2.468, -9.98, 14.414], [-2.306, -7.895, 14.389], [-2.295, -3.043, 14.434], [-2.335, -12.915, 14.43], [-7.678, -10.277, 17.351], [-11.113, -9.985, 16.831], [-9.244, -12.64, 16.576], [-12.324, -12.813, 16.656], [-7.852, -15.092, 17.531], [-8.819, -17.82, 16.627], [-4.65, -15.591, 16.829], [-12.166, -18.382, 16.681], [-8.912, -22.559, 16.576], [-5.484, -21.769, 16.4], [-10.879, -10.074, 19.738], [-7.659, -9.76, 20.089], [-5.744, -13.016, 19.802], [-8.946, -12.856, 19.729], [-7.137, -16.358, 19.944], [-5.524, -19.09, 19.725], [-10.403, -15.97, 19.72], [-8.835, -19.008, 19.45], [-7.122, -21.762, 19.034], [-10.232, -21.887, 19.634], [-11.25, -8.015, 22.386], [-8.028, -8.015, 22.386], [-6.094, -11.002, 22.386], [-9.316, -11.002, 22.386], [-7.383, -13.99, 22.386], [-5.45, -16.977, 22.386], [-10.605, -13.99, 22.386], [-8.672, -16.977, 22.386], [-6.739, -19.964, 22.386], [-9.961, -19.964, 22.386], [-6.288, -9.204, 25.085], [-9.51, -9.204, 25.085], [-7.577, -12.192, 25.085], [-10.799, -12.192, 25.085], [-8.866, -15.179, 25.085], [-6.933, -18.166, 25.085], [-5.644, -15.179, 25.085], [-10.155, -18.166, 25.085], [-8.222, -21.153, 25.085], [-5.0, -21.153, 25.085]]}, "work_of_adhesion_is_capped": "The calculated work to part is larger than the metal's own work of cohesion, so the work of adhesion is the latter. The work to part is the interface's, and a margin of under about 0.1 J/m² doesn't settle which would break first.", "notes_on_the_results": {"warnings": ["The first layer's atoms have moved sideways against one another by 1.2 Å in rms, so that layer has turned or rearranged under the rest of the film, and the results are for that structure. In PET-MAD this placing takes 0.89 J/m² to part, against a median of 0.89 for all 16."]}, "run_times": ["search of a film's placings with PET-MAD (136 atoms): 118 s on 16 vCPUs (AMD EPYC).", "r²SCAN+rVV10 relaxation of a slab, 6 runs (40 to 136 atoms): 49 to 798 s each on 16 vCPUs (Intel Xeon).", "r²SCAN+rVV10 levels of a slab (136 atoms): 106 s on 16 vCPUs (Intel Xeon)."]}